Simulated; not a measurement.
{"fragment": "ZrF3", "formula": "ZrF3", "face": "ZrSi₂(021)", "about": "Part of a network of reactions for the thermal atomic layer deposition of ZrSi2 on itself. The slab was cut from the crystal at rev-vdW-DF2's lattice (a = 3.698, b = 14.789, c = 3.674 Å), and is 8.9 Å thick, with its lowest 56% of atoms held and Si outermost. In rev-vdW-DF2 it had the lowest surface energy, by only 2.8%, of 36 endings of 9 low-index faces that aren't polar, each in its smallest cell, at chemical potentials midway between those of the film's equilibria with its two neighbouring solids. In rev-vdW-DF2's tests of this slab with Cl, CO and an adatom, a finer k-mesh than the energies' moved an energy of adsorption by up to 0.02 eV (1.3%), a wider cell (where the site was the same) by 0.03 eV (2.3%), and more held layers by 0.10 eV (7.1%), where the percentages are of those energies' mean size. By rev-vdW-DF2's static energies this ending would take up more Si even at the film's Si-poor limit, so a lone fragment here binds to a face that would probably be partly covered.", "method": "Plane-wave PAW DFT. rev-vdW-DF2 made the structures and vibrations, from starts that learned potentials proposed, and r²SCAN+rVV10, optB88-vdW and RPBE are single points on those structures. optB88-vdW is close kin to rev-vdW-DF2, so their agreement shows little, and RPBE has no dispersion, so it binds large fragments too weakly. A star marks what is adsorbed. Each fragment is alone in its cell on a clean face, where a film that grows is crowded and rough. Energies are electronic, with no zero-point energy unless they say so. The slab is Zr18Si36, with its lowest 30 atoms held, in a cell of 0.92 nm² by 25 Å, with a dipole correction. Its k-mesh is 2×2 shifted for structures and 3×3 for energies, which are extrapolated from a Gaussian smearing of 0.2 eV. Each energy had a search for lower electronic states. rev-vdW-DF2's also tested for a magnet, and the other methods have spin only where it found one. Free molecules and solids were relaxed in rev-vdW-DF2 too, in cells and meshes of their own, and each method has one cutoff for them and the slab. Atoms count as bonded within 1.22 times the sum of their covalent radii plus 0.1 Å, and hollows of different stacking aren't told apart. Wavenumbers are with the slab held still, so by the reduced mass the stretch of a bond to one of its atoms is too low, by up to about half where that atom is much the lighter.", "search": "The learned potential PET-MAD relaxed 112 starts, which were made by docking it at random sites. It then tried 64 changes to the lowest. Another learned potential relaxed 144 more starts. DFT relaxed 5 of the proposed structures.", "known_errors": ["Against 9 binding energies of H, O and small molecules on Ru, Rh and Ir, derived from measurements, the mean absolute error was 0.33 eV (29% of the mean size) in rev-vdW-DF2, 0.49 (43%) in r²SCAN+rVV10, 0.33 (29%) in optB88-vdW and 0.29 (25%) in RPBE. In rev-vdW-DF2, all of them were too strong. RPBE's error is mostly that of NH₃ and two alkanes, which it binds too weakly or not at all. In rev-vdW-DF2, 7 differences between them of over 0.2 eV (0.61 on average) were 25% off, and 100% had the right sign. So rev-vdW-DF2 missed our pass mark (0.2 eV and 25%, with differences under 50% off and 85% right in sign). Trends between faces are barely tested. No measured case had a halogen, a precursor or a large ligand, or was on Mo or a compound.", "In all 26 whole reactions that were checked against tabulated enthalpies (of metal halides, carbonyls and RuO₄), all four methods put the way from the gaseous precursor to the film too far uphill, by a mean 1.6 to 1.9 eV a molecule (47% to 57% of the mean size). Their spread doesn't show this error, and how it's shared among the steps is unknown.", "A random 75 early fragments were searched again, about three times as hard and from another seed. In rev-vdW-DF2 that found a state over 0.1 eV lower (3% of a mean formation energy) in 6 of them, by at most 0.8 eV. The larger ones among them had had about 50 to 65 starts on PET-MAD, where later ones have 112."], "first_starts_that_became_something_else_on_PET-MAD": {"ZrF2* + F*": 3}, "adsorption_energy_eV": {"reaction": "ZrF3(g) → ZrF3*", "unpaired_electrons_in_the_gas": 1, "rev-vdW-DF2": -3.04, "r²SCAN+rVV10": -3.27, "optB88-vdW": -3.03, "RPBE": -2.04, "range": "1.23 eV, 43% of their mean size (0.24 eV without RPBE)", "signs": "agree"}, "formation_energy_eV": {"reaction": "Zr(solid) + 3 HF(g) → ZrF3* + 1.5 H2(g)", "rev-vdW-DF2": -6.29, "r²SCAN+rVV10": -6.72, "optB88-vdW": -6.54, "RPBE": -5.51, "range": "1.21 eV, 19% of their mean size (0.43 eV without RPBE)", "signs": "agree"}, "desorption": {"about": "Whole, by detailed balance with an ideal gas, assuming that every collision sticks with no barrier, on 15 sites a nm². It may react sooner. The adsorbate's atoms vibrate harmonically on a rigid slab, with imaginary modes and those under 50 cm⁻¹ raised to that, which understates the entropy of what is loosely bound.", "°C": [200, 300, 400], "rev-vdW-DF2_zero_point_change_on_adsorbing_eV": 0.04, "free_energy_of_adsorption_at_10_Pa_eV": {"rev-vdW-DF2": [-1.63, -1.35, -1.07], "r²SCAN+rVV10": [-1.87, -1.59, -1.31], "optB88-vdW": [-1.62, -1.34, -1.06], "RPBE": [-0.63, -0.35, -0.08]}, "log10_rate_constant_per_s": {"rev-vdW-DF2": [-13.5, -8.1, -4.3], "r²SCAN+rVV10": [-16.0, -10.2, -6.1], "optB88-vdW": [-13.4, -8.0, -4.2], "RPBE": [-2.9, 0.7, 3.2], "range": [13.1, 10.9, 9.3], "range_without_RPBE": [2.6, 2.2, 1.9]}}, "in_rev-vdW-DF2": {"bonded": "Zr to 3 Si and 3 Zr; F to 1 Zr (×2)", "bonds_to_the_slab_Å": {"Zr1–Si(s)": [2.71, 2.71, 3.14], "Zr1–Zr(s)": [3.39, 3.39, 3.85], "F2–Zr(s)": [2.28], "F4–Zr(s)": [2.28]}, "own_bonds_Å": {"Zr1–F2": 2.06, "Zr1–F3": 1.91, "Zr1–F4": 2.06}, "bader_charge_e": -0.01, "bader_charges_e": {"Zr1": 2.19, "F2": -0.76, "F3": -0.67, "F4": -0.76}, "work_function_eV": {"clean": 4.95, "with_it": 5.14}, "d_band_centre_of_the_bonded_atoms_when_clean_eV": 1.3, "largest_move_of_a_slab_atom_Å": 0.22, "wavenumbers_cm-1": "77 79 103 129 133 169 196 234 275 418 435 636", "poses_and_their_eV_above_it_on_the_structures_mesh": [["Zr to 3 Si and 3 Zr; F to 1 Zr (×2)", 0.0], ["Zr to 3 Si and 3 Zr; F to 1 Zr (×2)", 0.22], ["Zr to 2 Si and 2 Zr; F to 1 Zr (×2)", 0.48]], "structure_Å": "Zr1 0.00 0.00 1.22; F2 -2.04 -0.28 1.28; F3 0.88 -0.59 2.80; F4 -0.52 2.00 1.28; Si(s) 0.06 -0.04 -1.92; Zr(s) 2.39 -1.61 -1.34; Zr(s) -2.59 -0.48 -0.92; Zr(s) -0.53 2.58 -0.92; Si(s) -0.23 -2.11 -0.48; Si(s) 1.87 1.01 -0.48"}, "run_times": ["a search for a fragment's poses with the learned potential PET-MAD (58 atoms): 351 s on 16 vCPUs (Intel Xeon).", "relaxations with a learned potential, and not DFT (58 atoms): 30 s on one shared H100.", "rev-vdW-DF2 relaxation of a slab, 6 runs (54 to 58 atoms): 18 to 249 s each on 16 vCPUs (AMD EPYC, Intel Xeon).", "rev-vdW-DF2 single point on a slab, with a search for lower electronic states, 3 runs (54 to 58 atoms): 11 to 128 s each on 16 vCPUs (AMD EPYC).", "r²SCAN+rVV10 single point on a slab, with a search for lower electronic states, 2 runs (54 to 58 atoms): 55 to 105 s each on 16 vCPUs (AMD EPYC, Intel Xeon).", "optB88-vdW single point on a slab, with a search for lower electronic states, 2 runs (54 to 58 atoms): 22 to 50 s each on 16 vCPUs (AMD EPYC, Intel Xeon).", "RPBE single point on a slab, with a search for lower electronic states, 2 runs (54 to 58 atoms): 16 to 43 s each on 16 vCPUs (AMD EPYC, Intel Xeon).", "rev-vdW-DF2 force constants of an adsorbate by finite differences in the DFT code (58 atoms): 308 s on 16 vCPUs (Intel Xeon)."]}